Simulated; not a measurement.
{"formula": "Nd2W2O7(TeO3)2", "space_group": "P-1", "property": "refractive index and optical absorption", "method": {"name": "r²SCAN by independent particles, moved to HSE06's gap, without excitons, local fields, phonons or spin–orbit coupling", "program": "our DFT code", "known_error": "We have no test with 4f electrons held in the core, and in our tests on 54 other crystals with direct gaps over 1.2 eV, it missed the refractive index measured below the gap by 3% on average."}, "notes": ["If p, d or f levels of W and Te form a band edge, spin–orbit coupling mixes them, which can brighten a weak or forbidden transition, though not one that parity forbids, and can shrink the spread between polarisations. The 4f electrons of Nd are held in the core, so every transition from or to them is missing, and the real crystal can absorb light below these onsets.", "The onsets share the error of HSE06's gap. In our tests on 35 oxides of early transition metals to which it gave over 4 eV, HSE06's gap was always wider than the measured one, mostly an edge of absorption, by 1.0 eV on average.", "Coordinates of k are in the reciprocal axes of the conventional cell.", "The remaining notes are on the crystal's structure and ground state.", "Nd is calculated as trivalent, with its 4f electrons held in the core, so their moment and levels are left out. Its PAW file is pslibrary's, regenerated with an added f projector that was set by agreement with VASP.", "The gap in r²SCAN is usually too narrow, but the 4f levels that are left out, above all Pr's and Tb's, can really lie inside a wide gap, and make the real one narrower still.", "The ground state's values with spin–orbit coupling are our DFT code's without it, plus the changes that VASP finds in r²SCAN, since our DFT code can't add it with our PAW files that hold 4f electrons in the core."], "caution": "Some of these results are doubtful; see the notes after them.", "structure": {"cell": {"a": 6.668, "b": 6.927, "c": 11.63, "alpha": 90.19, "beta": 98.15, "gamma": 93.41}, "sites": [["Nd", "2i", 0.1344, 0.3717, 0.3663], ["Nd", "2i", 0.2718, 0.8685, 0.8824], ["W", "2i", 0.251, 0.8833, 0.1886], ["W", "2i", 0.3859, 0.3726, 0.7016], ["Te", "2i", 0.253, 0.3908, 0.0497], ["Te", "2i", 0.3278, 0.8179, 0.5575], ["O", "2i", 0.0117, 0.1023, 0.8525], ["O", "2i", 0.0767, 0.3218, 0.1558], ["O", "2i", 0.1171, 0.6535, 0.4865], ["O", "2i", 0.1529, 0.4578, 0.7242], ["O", "2i", 0.1776, 0.8543, 0.679], ["O", "2i", 0.2309, 0.6678, 0.0491], ["O", "2i", 0.2948, 0.0474, 0.3091], ["O", "2i", 0.2994, 0.6556, 0.2801], ["O", "2i", 0.319, 0.2515, 0.5656], ["O", "2i", 0.3438, 0.0423, 0.0718], ["O", "2i", 0.4201, 0.1696, 0.8022], ["O", "2i", 0.4883, 0.6111, 0.6223], ["O", "2i", 0.4907, 0.5882, 0.8541]], "relaxed_in": "r²SCAN", "starting_structure": "a measured one from the Crystallography Open Database"}, "values": {"refractive_index_at_long_wavelengths": 2.1, "electronic_permittivity": 4.4, "refractive_index_at_589_nm": 2.15, "refractive_index_at_589_nm_by_polarisation": {"at 46° from a": 2.11, "at 41° from c": 2.15, "at 44° from a": 2.2}, "birefringence_at_long_wavelengths": 0.081, "birefringence_at_589_nm": 0.09, "abbe_number": 28, "onset_of_direct_absorption_at_1_per_μm_eV": 4.69, "onset_above_band_gap_eV": 0.12, "onset_of_direct_absorption_at_10_per_μm_eV": 4.97, "direct_absorption_at_589_nm_per_μm": 0, "efficiency_of_an_ideal_solar_cell_0.5_μm_thick_by_direct_absorption_percent": 0.0}, "ground_state": {"method": "r²SCAN", "program": "our DFT code", "energy_above_hull_meV_per_atom": 0, "magnetic_order_without_4f_moments": "none"}, "notes_on_the_results": {"notes": ["Every transition is moved up by 0.94 eV, which makes the least direct gap 4.69 eV, as in HSE06. The band gap in HSE06 is 4.57 eV, and without phonons nothing is absorbed between the two.", "The transition across r²SCAN's least direct gap, at a point near k = (0.1, −0.02, 0.38), is weak: its Kane energy 2|p|²/m is 0.39 eV, as a mean over polarisations. The first transition at that point whose mean Kane energy is 1 eV or more lies 1.19 eV higher.", "Some polarisation reaches 1 per μm at 4.69 eV, and at 4.81 eV all of them do, a spread of 0.12 eV. The first polarisation lies at 35° from c and the last at 31° from a, 87° apart.", "Up to 12 eV, the mean ε₂, smoothed by 0.1 eV, has peaks of 6.2 at 6.4 eV and 4.7 at 10.5 eV.", "Spin–orbit coupling, which is left out, narrows the least direct gap by an estimated 0.06 eV, and may move the onsets by as much."]}, "run_times": {"this_property": ["Our DFT code, HSE06 single point with band energies (38 atoms, 12 k-points, bands at 7 k-points): 11 min on 16 vCPUs (AMD EPYC).", "Our DFT code, r²SCAN single point with independent-particle optics (38 atoms, 32 k-points, 314 bands, k·p interpolation between the k-points): 81 s on 16 vCPUs (AMD EPYC).", "Our DFT code, r²SCAN single point with independent-particle optics (38 atoms, 32 k-points, 1 k-point for the optics, 106 empty bands): 39 s on 16 vCPUs (AMD EPYC).", "Together these used 3.3 vCPU-hours."]}}